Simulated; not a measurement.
{"formula": "ZrMnFeP2", "space_group": "I-4m2", "property": "orbital make-up of the electronic states", "method": {"name": "r²SCAN, with Löwdin's projections of the states", "program": "our DFT code", "known_error": "In our tests on 61 crystals, our DFT code and VASP agreed within 0.05 eV on a centre and 1 point on a share nine times in ten, but another choice of orbitals often changes a share by 10 to 60% of itself, and typically moves a centre by 0.1 eV, or by 0.3 for an early metal's d and 0.7 for a metal's p."}, "notes": ["Our DFT code projects the states on free atoms' orbitals, made orthogonal by Löwdin's method, and our own script averages over energy, so counts and shares are approximate.", "A shell's centre is the mean energy of the middle 80% of its filled states, over all its element's atoms, and its marks are the means around their 10% and 90% points. Its count includes its share of the bonds, so a formally empty shell has one too.", "Energies are from the Fermi level, and states are counted down to −12 eV, or −17 for Zr 4d and P 3p. A shell may have gaps between its marks, so its centre is a mean and needn't be a level. Weight in a distant band can pull a mark far out, and the centre too.", "Densities of states are of both spins, and are converged to about 5%, except beside narrow peaks and in dips. Those at the Fermi level are averaged over about 0.1 eV, so beside a steep edge they take in its tail.", "The rest of the states lies in shells that aren't named, such as most elements' outer s, or in no orbital, as between the atoms. Most metals' empty p shells aren't projected on, so their neighbours' counts and shares take in part of that weight.", "The remaining notes are on the crystal's structure and ground state.", "r²SCAN puts the magnetic metals Cr, Fe and Co too low in energy beside many of their compounds, so one that has been made can seem unstable, most of all where that element is among its competing phases."], "values": {"filled_shells": {"Zr 4d": {"electrons_per_atom": 3.1, "centre_eV": -3.2, "lower_mark_eV": -8.4, "upper_mark_eV": -0.7}, "Mn 3d": {"electrons_per_atom": 6.2, "centre_eV": -2.02, "lower_mark_eV": -5.3, "upper_mark_eV": -0.5}, "Fe 3d": {"electrons_per_atom": 7.1, "centre_eV": -2.15, "lower_mark_eV": -5.1, "upper_mark_eV": -0.5}, "P 3p": {"electrons_per_atom": 3.5, "centre_eV": -5.56, "lower_mark_eV": -8.0, "upper_mark_eV": -3.4}}, "states_at_the_fermi_level_per_eV_per_atom": 0.53, "mean_states_per_eV_per_atom_in_ranges_from_the_fermi_level": {"−1.5 to 0 eV": 0.89, "−0.3 to 0 eV": 0.56, "0 to 0.3 eV": 0.44, "0 to 1.5 eV": 0.65}, "shares_at_the_fermi_level_percent": {"Mn 3d": 35, "Fe 3d": 29, "Zr 4d": 22, "P 3p": 5, "the rest": 9}, "states_at_the_fermi_level_per_eV_per_atom_of_its_element": {"Zr 4d": 0.59, "Mn 3d": 0.93, "Fe 3d": 0.77, "P 3p": 0.066}}, "structure": {"cell": {"a": 3.776, "c": 9.022}, "sites": [["Zr", "2a", 0, 0, 0], ["Mn", "2c", 0, 0.5, 0.25], ["Fe", "2d", 0, 0.5, 0.75], ["P", "4e", 0, 0, 0.3701]], "relaxed_in": "r²SCAN", "starting_structure": "a calculated one from the Alexandria database"}, "ground_state": {"method": "r²SCAN", "program": "our DFT code", "energy_above_hull_meV_per_atom": 173, "magnetic_order": "none"}, "notes_on_the_results": {"notes": ["Within 1.5 eV of the Fermi level the density of states, per eV and atom and averaged over about 0.1 eV, is highest (1.55) at +1.35 eV. Within 1.5 eV of the Fermi level it is lowest (0.40) at +0.65 eV."]}, "run_times": {"this_property": ["Our DFT code, r²SCAN single point with density of states (5 atoms, 10×10×10 k-mesh, 19×19×19 k-mesh for the density of states): 55 s on 4 vCPUs (AMD EPYC)."]}}